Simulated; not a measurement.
{"formula": "Ca2LaTaN4", "space_group": "Pmn2_1", "property": "Seebeck coefficient against doping and temperature", "of": {"carriers": "holes"}, "method": {"name": "Boltzmann equation at a constant relaxation time, on r²SCAN's bands with spin–orbit coupling", "program": "The DFT code and BoltzTraP2 26.3.1", "known_error": "In our only tests with gaps over 1 eV in r²SCAN, on three oxides and TiCoSb, whose gaps reach 2.2 eV, it fell short of all 14 measured coefficients, typically by a third."}, "notes": ["BoltzTraP2 interpolated the bands from 169 k-points that symmetry leaves distinct, and misses further points near the edges by about 1 meV.", "Each mass is that of one parabolic band with as many holes and the same conductivity or Seebeck coefficient.", "While one sign of carrier conducts, the coefficient depends on how the relaxation time changes with energy, and not on its length. The second set of values has scattering in proportion to the density of states, which in doped crystals missed measurements by more, nearly always falling short, and sometimes had the wrong sign.", "Doping only moves the Fermi level in the static crystal's bands, which is crude at 10²¹ per cm³. Phonon drag and polarons are left out, and whether the crystal can be so doped or so heated isn't calculated.", "The remaining notes are on the crystal's structure and ground state.", "The gap in r²SCAN is typically 20 to 30% too narrow, by our tests."], "caution": "Some of these results are doubtful; see the notes after them.", "values": {"net_doping_per_cm3": [1e+18, 1e+19, 1e+20, 1e+21], "seebeck_coefficient_microvolt_per_K": {"300 K": [640, 442, 246, 82], "600 K": [728, 530, 333, 154], "900 K": [782, 584, 387, 198]}, "seebeck_coefficient_with_scattering_by_density_of_states_microvolt_per_K": {"300 K": [601, 403, 211, 41], "600 K": [674, 476, 279, 90], "900 K": [721, 523, 325, 133]}, "seebeck_coefficient_by_axis_microvolt_per_K": {"a": {"300 K": [639, 441, 245, 74], "600 K": [718, 520, 323, 140], "900 K": [767, 569, 371, 181]}, "b": {"300 K": [589, 392, 199, 127], "600 K": [753, 555, 364, 217], "900 K": [839, 641, 445, 260]}, "c": {"300 K": [644, 446, 251, 95], "600 K": [743, 545, 349, 171], "900 K": [801, 602, 405, 216]}}, "conductivity_over_relaxation_time_1e18_per_ohm_m_s": {"300 K": [0.012, 0.12, 1.2, 10], "600 K": [0.01, 0.1, 1.0, 8.8], "900 K": [0.0081, 0.081, 0.8, 7.3]}, "conductivity_over_relaxation_time_by_axis_1e18_per_ohm_m_s": {"a": {"300 K": [0.023, 0.23, 2.3, 19], "600 K": [0.019, 0.19, 1.8, 16], "900 K": [0.014, 0.14, 1.4, 12]}, "b": {"300 K": [0.00091, 0.009, 0.08, 0.46], "600 K": [0.00065, 0.0065, 0.064, 0.61], "900 K": [0.00065, 0.0065, 0.064, 0.65]}, "c": {"300 K": [0.012, 0.12, 1.2, 11], "600 K": [0.011, 0.11, 1.1, 10], "900 K": [0.0095, 0.095, 0.95, 8.9]}}, "fermi_level_below_the_valence_band_top_eV": {"300 K": [-0.13, -0.07, -0.01, 0.1], "600 K": [-0.32, -0.2, -0.08, 0.07], "900 K": [-0.54, -0.36, -0.18, 0.02]}, "conductivity_mass_in_electron_masses": {"300 K": [2.3, 2.3, 2.4, 2.8], "600 K": [2.8, 2.8, 2.8, 3.2], "900 K": [3.5, 3.5, 3.5, 3.9]}, "seebeck_mass_in_electron_masses": {"300 K": [3.1, 3.1, 3.0, 2.9], "600 K": [3.1, 3.1, 3.1, 3.2], "900 K": [3.1, 3.1, 3.1, 3.1]}, "highest_power_factor_over_relaxation_time_1e10_W_per_m_K2_s": {"300 K": 8.6, "600 K": 21, "900 K": 28}, "doping_at_that_power_factor_per_cm3": {"300 K": 3e+20, "600 K": 1e+21, "900 K": 1e+21}, "seebeck_coefficient_at_that_power_factor_microvolt_per_K": {"300 K": 163, "600 K": 154, "900 K": 198}, "gap_of_these_bands_eV": 2.51}, "structure": {"cell": {"a": 7.709, "b": 6.746, "c": 5.414}, "sites": [["Ca", "4b", 0.2468, 0.1661, 0], ["La", "2a", 0, 0.3498, 0.4983], ["Ta", "2a", 0, 0.6813, 0.0288], ["N", "2a", 0, 0.3929, 0.9641], ["N", "2a", 0, 0.6822, 0.3834], ["N", "4b", 0.2187, 0.8173, 0.9446]], "relaxed_in": "r²SCAN", "starting_structure": "a calculated one from the Alexandria database"}, "ground_state": {"method": "r²SCAN", "program": "dft", "energy_above_hull_meV_per_atom": 0, "magnetic_order": "none"}, "notes_on_the_results": {"notes": ["The bands have a gap of 2.51 eV, against a gap of 2.53 eV without spin–orbit coupling. r²SCAN puts empty f bands too low and filled ones too high, so these results would be unreliable if the narrow f bands of La lay near a band edge, which this calculation doesn't tell.", "Within 0.3 eV of their top, the valence bands have maxima at the zone-boundary point k = (0, 0.5, 0) (one valley), at Γ (one valley, 0.14 eV lower) and at the zone-boundary point k = (0, 0.5, 0) (one valley, 0.23 eV lower). Here k is in the reciprocal axes of the conventional cell. Valleys with a barrier of under 15 meV between them count as one.", "The values without an axis are for grains of all orientations side by side. It can conduct under 5% as well along b as it does at best, so the coefficient there is of little use.", "The highest power factor is sought among the dopings of 10¹⁷ to 10²¹ per cm³ that give the coefficient the carriers' own sign, and leave the Fermi level within 0.5 eV of the gap. At 600 and 900 K it is still rising at one of those limits."]}, "run_times": {"this_property": ["r²SCAN+SOC single point with band energies, 3 runs (16 atoms, 36 k-points): from 38 s (bands at 47 k-points) to 60 s (bands at 110 k-points) on 16 vCPUs, summing to 2.5 min.", "BoltzTraP2, band interpolation and Boltzmann transport (16 atoms, 32 bands, 169 irreducible k-points): 8 s on 4 vCPUs (AMD EPYC).", "BoltzTraP2, band interpolation and search for valleys (16 atoms, 32 bands, 169 irreducible k-points): 3 s on 4 vCPUs (AMD EPYC).", "Together these used 40 vCPU-minutes."]}}